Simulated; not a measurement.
{"series": "Core levels after adsorption of compounds of Zr on Ru(0001), with a quarter layer of O in hcp hollows (2×2)", "what_changes": "the ligands", "about": "These values are gathered from the members' own records, and the series may have further members that aren't given here. A pair of members is compared in the methods that have both. The methods disagree on it if two put it in opposite orders, each by more than any stated margin, and it's otherwise too close to tell if one is within that margin. Signs are counted likewise. A percentage is null where the mean size is within the margin. Agreement between methods doesn't show that they're right.", "quantities": [{"quantity": "Zr 3d5/2 binding energy from the Fermi level, in eV", "methods_and_checks": ["Plane-wave PAW DFT in VASP 6.6.1, as the difference of total energies with and without a core hole, corrected on a surface for the hole's periodic images. Each functional takes the same structure, which r²SCAN+rVV10 in our DFT code relaxed, mostly from a learned potential's proposal. Each element's binding energies are tied to one measured line, so the functionals' agreement on their size shows little, and it's their changes between members that test them. The runs have a frozen core, and on our test molecules r²SCAN's 2p shifts of Al, Si, P and S were on average 6 to 7% larger than all-electron PySCF's, by up to 0.6 eV, and some metals' were off by as large a share or more. A small shift whose initial- and final-state parts nearly cancel can be off by a larger one. A member with unlike atoms of an element gives the sort that its note names. Unless the quantity names an element, that atom can be of another element from one member to the next, as the one that binds comes first. Outside metals each face has its own zero, its vacuum level, so a change of binding energy between faces includes that of their potentials, and spectra wouldn't show it as it stands. Members can differ in their site and coverage, and their own records have the known errors."], "members": [{"member": "ZrCl4", "note": "3d5/2 of Zr in ZrCl4, bonded to 4 Cl, and to O and Ru of the surface; its sort is unchecked against measurements", "r²SCAN": 180.94, "RPBE": 180.74, "PBEsol": 180.64}, {"member": "Zr(NMe2)4", "note": "3d5/2 of Zr in Zr(NMe2)4, bonded to 4 N, and to O and Ru of the surface; its sort is unchecked against measurements", "r²SCAN": 180.22, "RPBE": 180.09, "PBEsol": 179.95}, {"member": "ZrCp(NMe2)3", "note": "3d5/2 of Zr in ZrCp(NMe2)3, bonded to 3 N and 5 C, and to O of the surface; its sort is unchecked against measurements", "r²SCAN": 180.63, "RPBE": 180.47, "PBEsol": 180.33}], "agreement": {"margin": 0.1, "all methods": {"on_each_member's_sign": {"agree": 3, "disagree": 0}, "on_each_pair's_order": {"agree": 3, "disagree": 0}}, "RPBE against r²SCAN": {"on_each_member's_sign": {"agree": 3, "disagree": 0}, "on_each_pair's_order": {"agree": 3, "disagree": 0}, "mean_difference": -0.163, "mean_absolute_difference_as_percent_of_the_mean_size": 0.1, "mean_absolute_difference_in_changes_between_members_as_percent_of_their_mean_size": 9.7}, "PBEsol against r²SCAN": {"on_each_member's_sign": {"agree": 3, "disagree": 0}, "on_each_pair's_order": {"agree": 3, "disagree": 0}, "mean_difference": -0.29, "mean_absolute_difference_as_percent_of_the_mean_size": 0.2, "mean_absolute_difference_in_changes_between_members_as_percent_of_their_mean_size": 4.2}}}, {"quantity": "shift of the named atom's line from the free molecule's, in eV", "methods_and_checks": ["Plane-wave PAW DFT in VASP 6.6.1, as the difference of total energies with and without a core hole, corrected on a surface for the hole's periodic images. Each functional takes the same structure, which r²SCAN+rVV10 in our DFT code relaxed, mostly from a learned potential's proposal. Each element's binding energies are tied to one measured line, so the functionals' agreement on their size shows little, and it's their changes between members that test them. The runs have a frozen core, and on our test molecules r²SCAN's 2p shifts of Al, Si, P and S were on average 6 to 7% larger than all-electron PySCF's, by up to 0.6 eV, and some metals' were off by as large a share or more. A small shift whose initial- and final-state parts nearly cancel can be off by a larger one. A member with unlike atoms of an element gives the sort that its note names. Unless the quantity names an element, that atom can be of another element from one member to the next, as the one that binds comes first. Outside metals each face has its own zero, its vacuum level, so a change of binding energy between faces includes that of their potentials, and spectra wouldn't show it as it stands. Members can differ in their site and coverage, and their own records have the known errors."], "members": [{"member": "ZrCl4", "note": "3d5/2 of Zr in ZrCl4, bonded to 4 Cl, and to O and Ru of the surface; counted from free ZrCl4's Zr bonded to 4 Cl; its sort is unchecked against measurements", "r²SCAN": -3.2, "RPBE": -3.24, "PBEsol": -3.01}, {"member": "Zr(NMe2)4", "note": "3d5/2 of Zr in Zr(NMe2)4, bonded to 4 N, and to O and Ru of the surface; counted from free Zr(NMe2)4's Zr bonded to 4 N; its sort is unchecked against measurements", "r²SCAN": 0.21, "RPBE": 0.08, "PBEsol": 0.32}, {"member": "ZrCp(NMe2)3", "note": "3d5/2 of Zr in ZrCp(NMe2)3, bonded to 3 N and 5 C, and to O of the surface; counted from free ZrCp(NMe2)3's Zr bonded to 3 N and 5 C; its sort is unchecked against measurements", "r²SCAN": 0.38, "RPBE": 0.23, "PBEsol": 0.44}], "agreement": {"margin": 0.1, "all methods": {"on_each_member's_sign": {"agree": 2, "disagree": 0, "too_close_to_tell": 1}, "on_each_pair's_order": {"agree": 3, "disagree": 0}}, "RPBE against r²SCAN": {"on_each_member's_sign": {"agree": 2, "disagree": 0, "too_close_to_tell": 1}, "on_each_pair's_order": {"agree": 3, "disagree": 0}, "mean_difference": -0.107, "mean_absolute_difference_as_percent_of_the_mean_size": 8.4, "mean_absolute_difference_in_changes_between_members_as_percent_of_their_mean_size": 3.1}, "PBEsol against r²SCAN": {"on_each_member's_sign": {"agree": 3, "disagree": 0}, "on_each_pair's_order": {"agree": 3, "disagree": 0}, "mean_difference": 0.12, "mean_absolute_difference_as_percent_of_the_mean_size": 9.5, "mean_absolute_difference_in_changes_between_members_as_percent_of_their_mean_size": 3.6}}}, {"quantity": "shift from the substrate's own line, of a surface atom that the species has changed, in eV", "methods_and_checks": ["Plane-wave PAW DFT in VASP 6.6.1, as the difference of total energies with and without a core hole, corrected on a surface for the hole's periodic images. Each functional takes the same structure, which r²SCAN+rVV10 in our DFT code relaxed, mostly from a learned potential's proposal. Each element's binding energies are tied to one measured line, so the functionals' agreement on their size shows little, and it's their changes between members that test them. The runs have a frozen core, and on our test molecules r²SCAN's 2p shifts of Al, Si, P and S were on average 6 to 7% larger than all-electron PySCF's, by up to 0.6 eV, and some metals' were off by as large a share or more. A small shift whose initial- and final-state parts nearly cancel can be off by a larger one. A member with unlike atoms of an element gives the sort that its note names. Unless the quantity names an element, that atom can be of another element from one member to the next, as the one that binds comes first. Outside metals each face has its own zero, its vacuum level, so a change of binding energy between faces includes that of their potentials, and spectra wouldn't show it as it stands. Members can differ in their site and coverage, and their own records have the known errors."], "members": [{"member": "ZrCl4", "note": "3d5/2 of surface Ru bonded to 9 Ru, and to Cl of the species; its sort is unchecked against measurements", "r²SCAN": -0.31, "RPBE": -0.28, "PBEsol": -0.25}, {"member": "Zr(NMe2)4", "note": "3d5/2 of surface Ru bonded to 9 Ru, and to N of the species; its sort is unchecked against measurements", "r²SCAN": -0.31, "RPBE": -0.28, "PBEsol": -0.25}, {"member": "ZrCp(NMe2)3", "note": "3d5/2 of surface Ru bonded to O and 9 Ru, and to N of the species; its sort is unchecked against measurements", "r²SCAN": 0.15, "RPBE": 0.13, "PBEsol": 0.15}], "agreement": {"margin": 0.1, "all methods": {"on_each_member's_sign": {"agree": 3, "disagree": 0}, "on_each_pair's_order": {"agree": 2, "disagree": 0, "too_close_to_tell": 1}}, "RPBE against r²SCAN": {"on_each_member's_sign": {"agree": 3, "disagree": 0}, "on_each_pair's_order": {"agree": 2, "disagree": 0, "too_close_to_tell": 1}, "mean_difference": 0.0133, "mean_absolute_difference_as_percent_of_the_mean_size": 10.4, "mean_absolute_difference_in_changes_between_members_as_percent_of_their_mean_size": 10.9}, "PBEsol against r²SCAN": {"on_each_member's_sign": {"agree": 3, "disagree": 0}, "on_each_pair's_order": {"agree": 2, "disagree": 0, "too_close_to_tell": 1}, "mean_difference": 0.04, "mean_absolute_difference_as_percent_of_the_mean_size": 15.6, "mean_absolute_difference_in_changes_between_members_as_percent_of_their_mean_size": 13.0}}}, {"quantity": "N 1s binding energy from the Fermi level, in eV", "methods_and_checks": ["Plane-wave PAW DFT in VASP 6.6.1, as the difference of total energies with and without a core hole, corrected on a surface for the hole's periodic images. Each functional takes the same structure, which r²SCAN+rVV10 in our DFT code relaxed, mostly from a learned potential's proposal. Each element's binding energies are tied to one measured line, so the functionals' agreement on their size shows little, and it's their changes between members that test them. The runs have a frozen core, and on our test molecules r²SCAN's 2p shifts of Al, Si, P and S were on average 6 to 7% larger than all-electron PySCF's, by up to 0.6 eV, and some metals' were off by as large a share or more. A small shift whose initial- and final-state parts nearly cancel can be off by a larger one. A member with unlike atoms of an element gives the sort that its note names. Unless the quantity names an element, that atom can be of another element from one member to the next, as the one that binds comes first. Outside metals each face has its own zero, its vacuum level, so a change of binding energy between faces includes that of their potentials, and spectra wouldn't show it as it stands. Members can differ in their site and coverage, and their own records have the known errors."], "members": [{"member": "Zr(NMe2)4", "note": "1s of N in Zr(NMe2)4, bonded to 2 C and Zr, and to Ru of the surface; its sort is unchecked against measurements", "r²SCAN": 397.5, "RPBE": 397.59, "PBEsol": 397.75}, {"member": "ZrCp(NMe2)3", "note": "1s of N in ZrCp(NMe2)3, bonded to 2 C and Zr, and to Ru of the surface; its sort is unchecked against measurements", "r²SCAN": 397.95, "RPBE": 398.0, "PBEsol": 398.17}], "agreement": {"margin": 0.1, "all methods": {"on_each_member's_sign": {"agree": 2, "disagree": 0}, "on_each_pair's_order": {"agree": 1, "disagree": 0}}, "RPBE against r²SCAN": {"on_each_member's_sign": {"agree": 2, "disagree": 0}, "on_each_pair's_order": {"agree": 1, "disagree": 0}, "mean_difference": 0.07, "mean_absolute_difference_as_percent_of_the_mean_size": 0.0, "mean_absolute_difference_in_changes_between_members_as_percent_of_their_mean_size": 8.9}, "PBEsol against r²SCAN": {"on_each_member's_sign": {"agree": 2, "disagree": 0}, "on_each_pair's_order": {"agree": 1, "disagree": 0}, "mean_difference": 0.235, "mean_absolute_difference_as_percent_of_the_mean_size": 0.1, "mean_absolute_difference_in_changes_between_members_as_percent_of_their_mean_size": 6.7}}}, {"quantity": "C 1s binding energy from the Fermi level, in eV", "methods_and_checks": ["Plane-wave PAW DFT in VASP 6.6.1, as the difference of total energies with and without a core hole, corrected on a surface for the hole's periodic images. Each functional takes the same structure, which r²SCAN+rVV10 in our DFT code relaxed, mostly from a learned potential's proposal. Each element's binding energies are tied to one measured line, so the functionals' agreement on their size shows little, and it's their changes between members that test them. The runs have a frozen core, and on our test molecules r²SCAN's 2p shifts of Al, Si, P and S were on average 6 to 7% larger than all-electron PySCF's, by up to 0.6 eV, and some metals' were off by as large a share or more. A small shift whose initial- and final-state parts nearly cancel can be off by a larger one. A member with unlike atoms of an element gives the sort that its note names. Unless the quantity names an element, that atom can be of another element from one member to the next, as the one that binds comes first. Outside metals each face has its own zero, its vacuum level, so a change of binding energy between faces includes that of their potentials, and spectra wouldn't show it as it stands. Members can differ in their site and coverage, and their own records have the known errors."], "members": [{"member": "Zr(NMe2)4", "note": "1s of C in Zr(NMe2)4, bonded to 3 H and N; its sort is unchecked against measurements", "r²SCAN": 284.62, "RPBE": 284.65, "PBEsol": 284.6}, {"member": "ZrCp(NMe2)3", "note": "1s of C in ZrCp(NMe2)3, bonded to 3 H and N; the mean of 4 at 285.25 and 2 at 285.04 in r²SCAN; its sort is unchecked against measurements", "r²SCAN": 285.18, "RPBE": 285.18, "PBEsol": 285.14}], "agreement": {"margin": 0.1, "all methods": {"on_each_member's_sign": {"agree": 2, "disagree": 0}, "on_each_pair's_order": {"agree": 1, "disagree": 0}}, "RPBE against r²SCAN": {"on_each_member's_sign": {"agree": 2, "disagree": 0}, "on_each_pair's_order": {"agree": 1, "disagree": 0}, "mean_difference": 0.015, "mean_absolute_difference_as_percent_of_the_mean_size": 0.0, "mean_absolute_difference_in_changes_between_members_as_percent_of_their_mean_size": 5.4}, "PBEsol against r²SCAN": {"on_each_member's_sign": {"agree": 2, "disagree": 0}, "on_each_pair's_order": {"agree": 1, "disagree": 0}, "mean_difference": -0.03, "mean_absolute_difference_as_percent_of_the_mean_size": 0.0, "mean_absolute_difference_in_changes_between_members_as_percent_of_their_mean_size": 3.6}}}]}